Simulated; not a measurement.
{"formula": "In4Te3", "space_group": "Pnnm", "property": "vacancy", "of": {"defect": "In vacancy", "site": ["In", "4g", 0.1063, 0.4292, 0], "charge": 0}, "method": {"name": "r²SCAN+rVV10 supercell, relaxed in a fixed cell", "program": "dft", "known_error": "In 25 pure metals the vacancy's energy was 0.3 eV from the measured one on average and up to 1.1 eV off, and five vacancies other than O's in compounds with a gap were 0.2 to 1.1 eV too low; no alloy or metallic compound was checked, and of magnetic compounds only two oxides, whose O vacancies were 0.3 and 0.9 eV too high."}, "notes": ["It is in a supercell of 84 atoms that repeats every 12.8 Å.", "In the compound the chemical potential of In is at most its element's, and wherever it is lower, the vacancy costs less by as much.", "This functional tends to spread holes that may really be localised, with a distortion and a deep level, and no starting structure was made to localise a single one.", "Only the neutral defect was calculated, though in a crystal with a gap a charged one may cost less.", "An element's sites are numbered in the order in which the structure lists them.", "The values leave out spin–orbit coupling."], "caution": "Some of these results are doubtful; see the notes after them.", "structure": {"cell": {"a": 12.838, "b": 15.713, "c": 4.454}, "sites": [["In", "4g", 0.0257, 0.1852, 0], ["In", "4g", 0.1063, 0.4292, 0], ["In", "4g", 0.1456, 0.0375, 0], ["In", "4g", 0.1554, 0.7145, 0], ["Te", "4g", 0.3525, 0.4241, 0], ["Te", "4g", 0.3598, 0.0961, 0], ["Te", "4g", 0.3628, 0.7758, 0]], "relaxed_in": "r²SCAN+rVV10", "starting_structure": "a measured one from the Crystallography Open Database"}, "values": {"formation_energy_with_its_atom_put_in_its_element_eV": 0.44, "the_same_with_no_atom_moved_eV": 0.53, "element_as": "fcc In (space group Fm-3m)", "change_of_net_moment_muB": null}, "ground_state": {"method": "r²SCAN+rVV10", "program": "dft", "energy_above_hull_meV_per_atom": 0, "magnetic_order": "none"}, "notes_on_the_results": {"notes": ["Of the sites that DFT relaxed, the cheapest is In2.", "Relaxing moves the nearest atoms: 5 Te by 0.04 Å inwards on average; 1 In by 0.02 Å outwards.", "It has no moment in this cell, where both spins share an odd number of electrons equally, though a lone vacancy would have at least one unpaired. The crystal's gap in r²SCAN+rVV10 is 0.33 eV, and the vacancy leaves 1.0 holes in the valence band or near it. Electrons or holes crowd the band of so small a cell, and an estimate of that, 0.20 eV, has been taken off the energy. Even so, the vacancy's energy can lie 0.5 eV from a lone one's.", "A learned potential (PET-OMat) gave DFT its first guesses, and found no other low minimum by pushing the atoms around this vacancy. Also relaxed: In1 from a pushed guess, 1.14 eV higher (its largest move is Te's 0.98 Å and its shortest new contact is In–Te at 2.97 Å); In1 from its first guess, 1.16 eV higher (its largest move is In's 0.70 Å and its shortest new contact is In–Te at 3.21 Å); In3 from its first guess, 1.17 eV higher (its largest move is In's 2.31 Å and its shortest new contact is In–Te at 2.86 Å); In4 from the undistorted crystal, 1.20 eV higher; In3 from the undistorted crystal, 1.47 eV higher.", "The remaining notes are on the crystal's structure and ground state.", "The ground state's band edges weren't searched for again with spin–orbit coupling, so its gap with that may be too wide.", "In r²SCAN+rVV10, a gap as narrow as this crystal's is often half the real one, or less."]}, "run_times": {"this_property": ["The learned potential PET-OMat, relaxations of a supercell with a vacancy (83 atoms, 4 defect positions): 3.8 min on 16 vCPUs (AMD EPYC).", "r²SCAN+rVV10 relaxation in a fixed cell, 9 runs (4 k-points): from 78 s (83 atoms, 5 steps) to 2.3 min (83 atoms, 9 steps) on 16 vCPUs (AMD EPYC), summing to 16 min.", "r²SCAN+rVV10 single point, 23 runs: from 20 s (28 atoms, 81 k-points) to 2.9 min (84 atoms, 3×3×3 k-mesh) on 16 vCPUs (AMD EPYC), summing to 34 min.", "Together these used 14 vCPU-hours.", "Its runs, timed or not, include those on the perfect crystal, but not any shared ones behind its element's energy."]}}